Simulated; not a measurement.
{"formula": "RbBiSeS", "space_group": "R3m", "property": "band gap", "method": {"name": "HSE06, without phonons or spin–orbit coupling, but for the values that name the coupling", "program": "dft", "known_error": "In our tests on 56 compounds of Tl, Pb or Bi, HSE06 without spin–orbit coupling missed the measured gap by 0.5 eV on average, and was usually too wide."}, "notes": ["HSE06's band edges were sought on its k-mesh, at points where the ground state's bands lie at or near their edges, and where its own levels pointed to a narrower gap. So a place that symmetry doesn't fix is usually taken from those bands, and is only rough.", "The change that spin–orbit coupling makes to the gap is from HSE06 made self-consistent with it.", "In our tests on 16 gaps under 4 eV, HSE06 with the coupling was 0.2 eV narrower than measured on average, and it can be 1 eV narrower in an ionic crystal.", "Coordinates of k are in the reciprocal axes of the conventional cell."], "values": {"band_gap_eV": 1.9, "gap_type": "indirect", "valence_top_at": "near k = (0.19, 0.2, 1.44)", "conduction_bottom_at": "zone-boundary point k = (0, 0, 1.5)", "least_direct_gap_eV": 2.31, "least_direct_gap_at": "zone-boundary point k = (0, 0, 1.5)", "band_gap_with_spin_orbit_eV": 1.3, "least_direct_gap_with_spin_orbit_eV": 1.7}, "structure": {"cell": {"a": 4.206, "c": 23.455}, "sites": [["Rb", "3a", 0, 0, 0], ["Bi", "3a", 0, 0, 0.4933], ["Se", "3a", 0, 0, 0.2311], ["S", "3a", 0, 0, 0.7614]], "relaxed_in": "r²SCAN+rVV10", "starting_structure": "a calculated one from the Open Quantum Materials Database"}, "ground_state": {"method": "r²SCAN+rVV10", "program": "dft", "energy_above_hull_meV_per_atom": 3, "band_gap_eV": 1.58, "band_gap_with_spin_orbit_eV": 1.03, "magnetic_order": "none"}, "run_times": {"this_property": ["HSE06 single point with band energies, 2 runs (4 atoms): 4 s (32 k-points, bands at 1 k-point) and 12 s (100 k-points, bands at 5 k-points) on 16 vCPUs (Intel Xeon).", "HSE06+SOC single point with band energies (4 atoms, 32 k-points, bands at 1 k-point): 33 s on 16 vCPUs (Intel Xeon).", "Together these used 13 vCPU-minutes."]}}